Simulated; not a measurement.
{"formula": "Ni3PdO6", "space_group": "R3", "property": "lattice thermal conductivity", "of": {"temperature_K": 300}, "method": {"name": "the phonons' Boltzmann equation with three-phonon, four-phonon and isotope scattering but none by spins, and wave-like tunnelling between branches, on forces from r²SCAN+U", "program": "The DFT code, phono3py 4.13 and FourPhonon 1.3, with our own scripts for the force constants", "known_error": "In our test of r²SCAN near 300 K on 44 crystals that are bonded in three dimensions, it lay typically 13% above single crystals' measured values and 50% above polycrystals', and one in ten was off by a factor of 2. None of those was a metal or a magnet, or held hydrogen."}, "notes": ["Ni and Pd are ordered here on sites with like surroundings, over which a real sample may mix them at random. The conductivity is the ordered model's. Scattering by disorder is left out, so the disordered alloy's may be several times lower, above all where it mixes unlike masses.", "The conductivity is a mean over directions, for the perfect lattice as it is at 0 K, whether or not that survives to this temperature.", "The forces are those of the ferromagnetic state that was calculated, at 0 K. Heat that the spins carry is left out, and so is their scattering of phonons. That scattering would lower the lattice's part, above all where the spins are disordered. In our test at 300 K, MnF₂, MnO and MnTe, and NiO and Fe₂O₃ with a U, came out at 0.7 to 1.4 times their measured conductivities, but Cr₂O₃ at 3.4 times.", "The strongest bonds set the cubic forces' share, which says little of a loosely held atom.", "The carriers' medians are weighted by the heat that each mode carries, and that of the free path needn't be the product of the other two. These medians follow whichever modes still carry the heat, so more scattering can raise them.", "Branches are counted from the lowest at each wavevector.", "The phonons' mesh has 1,089 wavevectors, and a listed mode's share of the heat is that of all its equivalent wavevectors together. The modes nearest Γ also stand for the longer waves that the mesh misses, so their shares, and those of the lowest frequencies, depend on the mesh.", "Tunnelling between branches is in the conductivity, and is left out of the shares of the heat and of the medians.", "The grains' walls are taken to scatter every phonon. The values by axis within one grain include tunnelling.", "An element's sites are numbered in the order in which the structure lists them.", "The heat capacity and the diffusivity too are the vibrations' alone.", "Wavevectors q are in the reciprocal axes of the conventional cell.", "The remaining notes are on the crystal's structure and ground state.", "In our tests on oxides of divalent Mn or Ni, the gap in r²SCAN with a U was mostly too narrow, by up to 1.8 eV.", "r²SCAN+U can choose the wrong magnetic order, or give one to a crystal that really has none."], "caution": "Some of these results are doubtful; see the notes after them.", "structure": {"cell": {"a": 4.979, "c": 13.544}, "sites": [["Ni", "3a", 0, 0, 0], ["Ni", "3a", 0, 0, 0.1977], ["Ni", "3a", 0, 0, 0.4869], ["Pd", "3a", 0, 0, 0.6855], ["O", "9b", 0.0015, 0.2972, 0.0887], ["O", "9b", 0.0224, 0.6983, 0.5941]], "relaxed_in": "r²SCAN+U (U = 2.4 eV on Ni)", "starting_structure": "a calculated one from the Alexandria database"}, "values": {"conductivity_W_per_m_K": 20, "conductivity_by_axis_W_per_m_K": {"a": 21, "b": 21, "c": 18}, "isotopically_pure_conductivity_W_per_m_K": 21, "conductivity_in_100_nm_grains_W_per_m_K": 11, "conductivity_by_axis_within_one_100_nm_grain_W_per_m_K": {"a": 11, "b": 11, "c": 9.8}, "frequency_below_which_heat_is_carried_in_100_nm_grains_cm-1": {"50%": 117, "90%": 212}, "percent_of_heat_by_the_lowest_three_branches_in_100_nm_grains": 81, "lattice_thermal_diffusivity_mm2_per_s": 6.4, "isochoric_heat_capacity_MJ_per_m3_K": 3.15, "heat_carriers": {"median_free_path_nm": 74, "median_speed_km_per_s": 3.7, "median_lifetime_ps": 16, "percent_of_heat_capacity_that_carries_half_the_heat": 0.95}, "frequency_below_which_heat_is_carried_cm-1": {"50%": 88, "90%": 173}, "percent_of_heat_by_frequency_cm-1": {"0 to 50": 17, "50 to 75": 22, "75 to 100": 18, "100 to 125": 15, "125 to 150": 13, "150 to 175": 6, "175 to 200": 3, "200 to 225": 2, "over 225": 5}, "percent_of_heat_by_branch": {"1": 29, "2": 27, "3": 33, "4": 3, "5": 1, "6": 1, "7 to 30": 5}, "modes_that_carry_the_most_heat": [{"branch": 3, "at": "q = (1/11, 0, 0)", "equivalent_wavevectors": 6, "frequency_cm-1": 51, "speed_km_per_s": 7.1, "lifetime_ps": 85, "percent_of_heat": 8.3}, {"branch": 3, "at": "q = (0, 0, 1/3)", "equivalent_wavevectors": 2, "frequency_cm-1": 54, "speed_km_per_s": 6.5, "lifetime_ps": 100, "percent_of_heat": 3.9}, {"branch": 2, "at": "q = (1/11, 0, 0)", "equivalent_wavevectors": 6, "frequency_cm-1": 29, "speed_km_per_s": 4.1, "lifetime_ps": 100, "percent_of_heat": 3.3}, {"branch": 1, "at": "q = (1/11, 0, 1/3)", "equivalent_wavevectors": 6, "frequency_cm-1": 39, "speed_km_per_s": 3.6, "lifetime_ps": 99, "percent_of_heat": 2.5}, {"branch": 1, "at": "q = (0, 1/11, 1/3)", "equivalent_wavevectors": 6, "frequency_cm-1": 38, "speed_km_per_s": 3.5, "lifetime_ps": 94, "percent_of_heat": 2.3}, {"branch": 3, "at": "q = (1/11, 1/11, 0)", "equivalent_wavevectors": 6, "frequency_cm-1": 87, "speed_km_per_s": 7.0, "lifetime_ps": 30, "percent_of_heat": 2.3}, {"branch": 1, "at": "q = (1/11, 0, 0)", "equivalent_wavevectors": 6, "frequency_cm-1": 25, "speed_km_per_s": 3.6, "lifetime_ps": 83, "percent_of_heat": 2.1}, {"branch": 2, "at": "q = (0, 1/11, 1/3)", "equivalent_wavevectors": 6, "frequency_cm-1": 42, "speed_km_per_s": 4.0, "lifetime_ps": 67, "percent_of_heat": 2.1}], "heat_capacity_weighted_anharmonic_linewidth_percent_of_frequency": 0.86, "cubic_forces_at_classical_thermal_displacements_percent_of_harmonic": 13, "four_phonon_percent_of_heat_carrying_phonons_scattering": 3, "tunnelling_percent_of_conductivity": 1}, "ground_state": {"method": "r²SCAN+U", "program": "dft", "energy_above_hull_meV_per_atom": 27, "magnetic_order": "ferromagnetic"}, "notes_on_the_results": {"notes": ["The force constants were fitted to the forces in 140 randomly displaced supercells, without the long-range forces of Born charges, which couldn't be calculated.", "The conductivity would be 3% higher without four-phonon scattering, and unchanged in the relaxation-time approximation.", "Our own correction for the longest sound waves, which phono3py's mesh samples poorly, gives 13% of the conductivity.", "By the fitted force constants, the lowest optical mode at Γ is 177 cm⁻¹, moving the atoms mostly along c, with 84% of its kinetic energy on Ni (38% on Ni3 and 36% on Ni2); and the lowest mode of the waves that double the cell, at q = (0, 0, 3/2), is 120 cm⁻¹, moving the atoms mostly perpendicular to c, with 45% of its kinetic energy on Pd, 30% on Ni (21% on Ni1) and 25% on O (14% on O1 and 11% on O2). A mode can be low because its atoms are heavy, so these shares needn't show which atom is held most loosely.", "A separate calculation of its harmonic spectrum, by frozen waves, found no imaginary mode at its own wavevectors.", "The remaining notes are on the crystal's structure and ground state.", "The gap depends on the magnetic order: on the k-points of the final runs in r²SCAN+U, an order with opposed spins at +1.2 meV per Ni has a gap about 0.3 eV wider than the given order's."]}, "run_times": {"this_property": ["Drawing of randomly displaced supercells: 1 s on 4 vCPUs (Intel Xeon).", "r²SCAN+U single point, 146 runs (spin-polarised): from 22 s (30 atoms, 50 k-points) to 2.6 min (50 atoms, 98 k-points) on 16 vCPUs (AMD EPYC), summing to 2.5 h.", "PBEsol+U single point, 8 runs (10 atoms, spin-polarised): from 5 s (4×4×4 k-mesh, light settings) to 21 s (98 k-points) on 4 vCPUs (AMD EPYC), summing to 1.9 min.", "PBEsol+U single point (10 atoms, 10×10×10 k-mesh, spin-polarised): 14 s on 16 vCPUs (AMD EPYC).", "PBEsol+U search for the lowest filling of the orbitals, 2 runs (10 atoms, 3×3×3 k-mesh, spin-polarised, light settings): 5 to 16 s each on 4 vCPUs (AMD EPYC).", "PBEsol+U relaxation, 2 runs (10 atoms, spin-polarised): 13 s (6×6×6 k-mesh, 7 steps) and 14 s (432 k-points, 4 steps) on 16 vCPUs (AMD EPYC).", "PBEsol+U single point with band energies, 6 runs (10 atoms, 10×10×10 k-mesh, spin-polarised): from 19 s (bands at 75 k-points) to 43 s (bands at 671 k-points) on 16 vCPUs (AMD EPYC), summing to 2.8 min.", "phono3py and FourPhonon, phonon Boltzmann transport with three-phonon scattering and randomly sampled four-phonon processes, after a fit of force constants to given forces (10 atoms, 1,089 three-phonon q-points): 4.6 min on 16 vCPUs (AMD EPYC).", "Together these used 42 vCPU-hours."]}}